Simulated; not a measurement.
{"formula": "BaCoIrO6", "space_group": "P312", "property": "orbital make-up of the electronic states", "method": {"name": "r²SCAN+U (U = 2.3 eV on Co), with Löwdin's projections of the states", "program": "our DFT code", "known_error": "In our tests on eleven compounds of Cr to Ni, VASP's U, which acts on other orbitals than our DFT code's, gave the d states 1 to 9 points more of the valence edge, in one made the lowest empty state another band's, and moved the d states' centre up by up to 0.4 eV and the anion's p down by up to 0.6 in the five where those were compared, while another choice of orbitals often changes a share by 10 to 60% of itself."}, "notes": ["Our DFT code projects the states on free atoms' orbitals, made orthogonal by Löwdin's method, and our own script averages over energy, so counts and shares are approximate.", "A shell's centre is the mean energy of the middle 80% of its filled states, over all its element's atoms, and its marks are the means around their 10% and 90% points. Its count includes its share of the bonds, so a formally empty shell has one too.", "What a shell has below the lowest energy that is counted, as in the 2s bands of N, O and F, is left out, so its count can be short.", "Energies are from the valence-band top, and states are counted down to −12 eV, or −17 for Ba 5p. A shell may have gaps between its marks, so its centre is a mean and needn't be a level. Weight in a distant band can pull a mark far out, and the centre too.", "The U lowers the filled states of the shell that it acts on and raises the empty ones, so these figures depend on its size.", "The shares of the highest filled and the lowest empty state are means over any states that are degenerate with them. Those within 0.3 eV can differ, since a flatter band nearby can outweigh that state.", "The rest of the states lies in shells that aren't named, such as most elements' outer s, or in no orbital, as between the atoms. Most metals' empty p shells aren't projected on, so their neighbours' counts and shares take in part of that weight.", "The empty d shell of Ba is projected on for the shares, and not for the counts.", "The d shell of Ba is wide enough to take in part of the neighbours' states, so its weight in the filled states can be too high.", "These states are calculated without spin–orbit coupling, which would split Ba 5p and Ir 5d.", "The remaining notes are on the crystal's structure and ground state.", "The ground state leaves out spin–orbit coupling, which may narrow its gap.", "r²SCAN+U can choose the wrong magnetic order, or give one to a crystal that really has none."], "caution": "The crystal's structure or ground state is in some doubt; see the notes after the results.", "structure": {"cell": {"a": 5.079, "c": 5.667}, "sites": [["Ba", "1a", 0, 0, 0], ["Co", "1d", "1/3", "2/3", 0.5], ["Ir", "1f", "2/3", "1/3", 0.5], ["O", "6l", 0.0044, 0.397, 0.6874]], "relaxed_in": "r²SCAN+U (U = 2.3 eV on Co)", "starting_structure": "a calculated one from the Alexandria database"}, "values": {"filled_shells": {"Ba 5p": {"electrons_per_atom": 5.9, "centre_eV": -11.23, "lower_mark_eV": -11.3, "upper_mark_eV": -10.1}, "Co 3d": {"electrons_per_atom": 7.1, "centre_eV": -2.78, "lower_mark_eV": -5.7, "upper_mark_eV": -0.8}, "Ir 5d": {"electrons_per_atom": 6.0, "centre_eV": -5.37, "lower_mark_eV": -7.0, "upper_mark_eV": -0.5}, "O 2p": {"electrons_per_atom": 4.9, "centre_eV": -3.57, "lower_mark_eV": -6.7, "upper_mark_eV": -1.2}}, "shares_within_0.3_eV_of_the_valence_band_top_percent": {"O 2p": 52, "Ir 5d": 37, "Co 3d": 7, "Ba 5d": 2, "the rest": 3}, "shares_within_0.3_eV_of_the_conduction_band_bottom_percent": {"O 2p": 50, "Ir 5d": 38, "Co 3d": 6, "Ba 5d": 2, "the rest": 3}, "shares_of_the_highest_filled_state_percent": {"O 2p": 57, "Ir 5d": 35, "Co 3d": 5, "Ba 5d": 1, "the rest": 2}, "shares_of_the_lowest_empty_state_percent": {"O 2p": 50, "Ir 5d": 42, "Ba 5d": 4, "Co 3d": 2, "the rest": 2}}, "ground_state": {"method": "r²SCAN+U", "program": "our DFT code", "energy_above_hull_meV_per_atom": 40, "magnetic_order": "antiferromagnetic"}, "notes_on_the_results": {"notes": ["The highest energy at which Ba 5p holds most of the states is −11.03 eV, and the next band begins 3.75 eV above that.", "The remaining notes are on the crystal's structure and ground state.", "In its magnetic order, a distortion strains the crystal by up to 0.6% and shifts atoms by up to 0.01 Å, which is averaged out in the structure that is given.", "Where a spin is spread over several atoms, as here, the gap in r²SCAN+U was mostly from a tenth to nearly all of HSE06's in our tests."]}, "run_times": {"this_property": ["Our DFT code, r²SCAN+U single point with density of states, 2 runs (18 atoms, 175 k-points, 768-point k-mesh for the density of states, spin-polarised): 2.3 to 2.5 min each on 16 vCPUs (AMD EPYC).", "Of these, the runs added for the analysis of the shells (methods run: r²SCAN+U) used 39 vCPU-minutes.", "Of these, the runs added for the analysis of the band edges (methods run: r²SCAN+U) used 37 vCPU-minutes.", "A calculation may also rest on runs that weren't added for it."]}}